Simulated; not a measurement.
{"formula": "Pd2RhSe2", "space_group": "Ibam", "property": "relaxed structure and formation energy", "method": {"name": "r²SCAN", "program": "dft", "known_error": "On compounds other than oxides and halides in our tests, it missed measured formation enthalpies by 0.06 eV per atom and volumes by 1.6% on average. Its competing phases and elements may have used any of our builds. Put on one zero, their energies agreed within 0.13 meV per atom in nine of ten, but about one magnetic run in fifty ended in another state."}, "notes": ["A learned potential took the relaxation's first steps, and DFT finished it. No distortion of lower symmetry was looked for, except any that an order of spins or orbitals brings, so the crystal may be unstable against one.", "The hull is built from a list of measured and predicted phases of these elements, in the same method. Most of those were relaxed by a learned potential and then loosely by DFT, which in a few left the potential's cell as it was.", "In our tests the cohesive energies of 22 transition metals missed by 0.4 eV per atom on average, and a compound carries its elements' errors in proportion.", "The states at the Fermi level are averaged over about 0.1 eV.", "The formation energy is relative to fcc Pd (ferromagnetic in r²SCAN, unlike the real metal; the moments lower that metal by about 10 meV per Pd atom), fcc Rh and trigonal Se.", "Our list of phases has no other structure of this formula, so none was compared."], "structure": {"cell": {"a": 6.136, "b": 10.426, "c": 5.332}, "sites": [["Pd", "8j", 0.1235, 0.3858, 0], ["Rh", "4a", 0, 0, 0.25], ["Se", "8j", 0.2259, 0.1449, 0]], "relaxed_in": "r²SCAN", "before_relaxation": {"source": "a calculated one from the Alexandria database", "space_group": "Ibam", "cell": {"a": 6.186, "b": 10.474, "c": 5.371}, "sites": [["Pd", "8j", 0.1249, 0.3859, 0], ["Rh", "4a", 0, 0, 0.25], ["Se", "8j", 0.227, 0.1458, 0]]}}, "values": {"formation_energy_eV_per_atom": -0.314, "energy_above_hull_meV_per_atom": 31, "cohesive_energy_eV_per_atom": 4.05, "band_gap_eV": 0.0, "states_at_fermi_level_per_eV_per_atom": 0.4, "unenhanced_sommerfeld_coefficient_mJ_per_K2_per_mol_of_atoms": 0.94, "density_g_per_cm3": 9.22, "volume_Å3_per_atom": 17.06, "magnetic_order": "none", "dimensions_of_bonding": 3, "is_polar": false, "nearest_neighbours_Å": {"Rh–Se": 2.45, "Pd–Se": 2.46}, "neighbours": {"Pd": "5 Se at 2.46 to 2.86 Å, 3 Pd (1 at 2.82 and 2 at 3.07 Å) and 2 Rh at 2.92 Å", "Rh": "4 Se at 2.45 Å, 2 Rh at 2.67 Å and 4 Pd at 2.92 Å [RhSe₄ tetrahedron, angles 104 to 114°]", "Se": "2 Rh at 2.45 Å and 5 Pd at 2.46 to 2.86 Å"}, "lowest_mixture_of_other_formulas": [{"formula": "Rh3Se4", "space_group": "C2/m", "share_of_atoms": 0.467, "formation_energy_eV_per_atom": -0.495, "structure_is_by_analogy": true}, {"formula": "Pd4Se", "space_group": "P-42_1c", "share_of_atoms": 0.37, "formation_energy_eV_per_atom": -0.174, "structure_is_from": "the Materials Project"}, {"formula": "Pd7Se4", "space_group": "P2_12_12", "share_of_atoms": 0.163, "formation_energy_eV_per_atom": -0.302, "structure_is_from": "the Materials Project"}], "energy_above_that_mixture_meV_per_atom": 31}, "notes_on_the_results": {"notes": ["Through its 5 Se, Pd shares edges with 7 Pd and 2 Rh, and corners with 6 Pd (Pd–Se–Pd 112 to 175°) and 6 Rh. Through its 4 Se, Rh shares edges with 4 Pd and 2 Rh, and corners with 12 Pd.", "The relaxed crystal is itself among the listed phases, one built by analogy with a form of CoPd₂Se₂.", "No lower state came from starting with parallel or opposed spins."]}, "run_times": {"relaxation_and_ground_state": ["The learned potential PET-MAD, first guess at the structure, which DFT may not use (10 atoms): 11 s on 4 vCPUs (AMD EPYC).", "r²SCAN single point, 8 runs (10 atoms): from 11 s (72 k-points, spin-polarised) to 37 s (240 k-points, spin-polarised, light settings) on 4 vCPUs (AMD EPYC), summing to 2.8 min.", "r²SCAN single point, 4 runs (20 atoms, spin-polarised, light settings): from 17 s to 36 s (both of those: 120 k-points) on 16 vCPUs (AMD EPYC), summing to 95 s.", "r²SCAN relaxation, 2 runs (10 atoms): 13 s (240 k-points, 7 steps) and 17 s (576 k-points, 6 steps) on 16 vCPUs (AMD EPYC).", "r²SCAN single point with band energies (10 atoms, 256 k-points, bands at 210 k-points): 17 s on 16 vCPUs (AMD EPYC).", "Together these used 50 vCPU-minutes."]}}